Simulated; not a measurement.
{"formula": "CaCuZn4", "space_group": "Pmma", "property": "orbital make-up of the electronic states", "method": {"name": "r²SCAN, with Löwdin's projections of the states", "program": "our DFT code", "known_error": "In our tests on 61 crystals, our DFT code and VASP agreed within 0.05 eV on a centre and 1 point on a share nine times in ten, but another choice of orbitals often changes a share by 10 to 60% of itself, and typically moves a centre by 0.1 eV, or by 0.3 for an early metal's d and 0.7 for a metal's p."}, "notes": ["Our DFT code projects the states on free atoms' orbitals, made orthogonal by Löwdin's method, and our own script averages over energy, so counts and shares are approximate.", "A shell's centre is the mean energy of the middle 80% of its filled states, over all its element's atoms, and its marks are the means around their 10% and 90% points. Its count includes its share of the bonds, so a formally empty shell has one too.", "In our tests against measurement (in arXiv:1505.05245 and arXiv:2007.11150), r²SCAN put the d states of Zn and Cd 1.6 to 3.2 eV too high.", "Energies are from the Fermi level, and states are counted down to −12 eV, or −17 for Zn 3d. A shell may have gaps between its marks, so its centre is a mean and needn't be a level. Weight in a distant band can pull a mark far out, and the centre too.", "Densities of states are of both spins, and are converged to about 5%, except beside narrow peaks and in dips. Those at the Fermi level are averaged over about 0.1 eV, so beside a steep edge they take in its tail.", "The empty d shell of Ca is projected on for the shares, and not for the counts.", "The d shell of Ca is wide enough to take in part of the neighbours' states, so its weight at the Fermi level can be too high."], "caution": "Some of these results are doubtful; see the notes after them.", "values": {"filled_shells": {"Cu 3d": {"electrons_per_atom": 9.8, "centre_eV": -3.54, "lower_mark_eV": -4.4, "upper_mark_eV": -2.9}, "Zn 3d": {"electrons_per_atom": 10.0, "centre_eV": -7.43, "lower_mark_eV": -7.9, "upper_mark_eV": -7.0}}, "states_at_the_fermi_level_per_eV_per_atom": 0.39, "mean_states_per_eV_per_atom_in_ranges_from_the_fermi_level": {"−1.5 to 0 eV": 0.37, "−0.3 to 0 eV": 0.39, "0 to 0.3 eV": 0.39, "0 to 1.5 eV": 0.29}, "shares_at_the_fermi_level_percent": {"Ca 3d": 25, "Cu 3d": 3, "Zn 3d": 1, "the rest": 71}, "states_at_the_fermi_level_per_eV_per_atom_of_its_element": {"Ca 3d": 0.6, "Cu 3d": 0.059, "Zn 3d": 0.007}}, "structure": {"cell": {"a": 7.542, "b": 3.95, "c": 6.84}, "sites": [["Ca", "2e", 0.25, 0, 0.3848], ["Cu", "2e", 0.25, 0, 0.7952], ["Zn", "2a", 0, 0, 0], ["Zn", "2f", 0.25, 0.5, 0.0427], ["Zn", "4j", 0.061, 0.5, 0.6981]], "relaxed_in": "r²SCAN", "starting_structure": "a calculated one from the Alexandria database"}, "ground_state": {"method": "r²SCAN", "program": "our DFT code", "energy_above_hull_meV_per_atom": 71, "magnetic_order": "none"}, "notes_on_the_results": {"notes": ["Within 1.5 eV of the Fermi level the density of states, per eV and atom and averaged over about 0.1 eV, is highest (0.40) at +0.15 eV. Within 1.5 eV of the Fermi level it is lowest (0.20) at the upper end of that range.", "The rest of the states lies in shells that aren't named, such as most elements' outer s, or in no orbital, as between the atoms. At the Fermi level it is so large that the named shells are a poor description. Most metals' empty p shells aren't projected on, so their neighbours' counts and shares take in part of that weight."]}, "run_times": {"this_property": ["Our DFT code, r²SCAN single point with density of states, 2 runs (12 atoms, 225 k-points, 1,530-point k-mesh for the density of states): 29 to 35 s each on 16 vCPUs (AMD EPYC).", "Of these, the runs added for the analysis of the shells (methods run: r²SCAN) used 7.7 vCPU-minutes.", "Of these, the runs added for the analysis of the Fermi level (methods run: r²SCAN) used 9.3 vCPU-minutes.", "A calculation may also rest on runs that weren't added for it."]}}